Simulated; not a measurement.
{"formula": "Sr3RhRu2O9", "space_group": "P-3m1", "property": "Mössbauer parameters", "of": {"nucleus": "99Ru"}, "method": {"name": "r²SCAN", "program": "dft", "known_error": "In our tests its isomer shifts missed 11 measured ones by 0.06 mm/s on average, of a range of 1.9."}, "notes": ["The parameters are for atoms at rest. Velocities are for the γ ray of 89.4 keV. The coupling is eQVzz, for the excited level's tabulated quadrupole moment Q of +231 mb (Stone, IAEA, INDC(NDS)-0833, 2021).", "The hyperfine field rests on the calculated magnetic order, leaves out its orbital and dipolar parts, which can be as large, and isn't given as a value. In our tests on two oxides, with parallel spins, it was 0.9 and 2.9 times the measured one.", "The isomer shift is against Ru metal, from the density at the nucleus by a straight line that is fitted to the measured shifts of 11 sites. Four of those are complex ions, which we calculated in salts of our own choice. We haven't compared this nucleus's calculated couplings with measured ones.", "The gradients are those of the magnetic state, whose order, uneven filling of the orbitals or slight distortion can give a site a gradient or an asymmetry that the structure's symmetry forbids.", "The gradient at Ru depends on how its open d shell is filled, which spin–orbit coupling, left out here, can change. In our tests on four salts of Fe with nearly degenerate d orbitals, the splittings were mostly 1.6 to 3 times too large.", "The remaining notes are on the crystal's structure and ground state.", "Without a U, r²SCAN can turn an insulating oxide or halide with moments into a metal.", "The ground state leaves out spin–orbit coupling, which is strong on Rh and Ru, and can change or remove the moments, and with them the order and any gap.", "r²SCAN can give a metal moments that are too large, or that the real one lacks, and can choose the wrong order."], "values": {"sites": {"Ru": {"isomer_shift_mm_per_s": -0.23, "quadrupole_coupling_mm_per_s": -0.02, "Vzz_1e21_V_per_m2": -0.22, "asymmetry": 0, "Vzz_axis": "along c", "contact_hyperfine_field_T": null}}}, "structure": {"cell": {"a": 5.578, "c": 6.842}, "sites": [["Sr", "1a", 0, 0, 0], ["Sr", "2d", "1/3", "2/3", 0.3374], ["Rh", "1b", 0, 0, 0.5], ["Ru", "2d", "1/3", "2/3", 0.8321], ["O", "3e", 0.5, 0, 0], ["O", "6i", 0.168, 0.832, 0.671]], "relaxed_in": "r²SCAN", "starting_structure": "a calculated one from the Alexandria database"}, "ground_state": {"method": "r²SCAN", "program": "dft", "energy_above_hull_meV_per_atom": 36, "magnetic_order": "ferromagnetic"}, "notes_on_the_results": {"notes": ["At Ru the calculation gives a contact hyperfine field of −48.9 T, counted as positive along the crystal's net spin moment.", "By Löwdin's projections, Ru's d orbitals hold 6.14 electrons, and dxy + dx²−y² − (dxz + dyz)/2 − dz² is −0.02, with z along the axis of Vzz. These counts move charge from anions to cations, so they compare only between sites with like neighbours, and to about 0.03 electron. A positive imbalance makes Vzz more positive, but uneven p orbitals, which aren't counted, often outweigh it."]}, "run_times": {"this_property": ["r²SCAN single point with electric field gradients, 2 runs (15 atoms, spin-polarised): 17 s (486 k-points) and 42 s (1,152 k-points) on 16 vCPUs (AMD EPYC).", "r²SCAN single point (15 atoms, 486 k-points, spin-polarised): 25 s on 16 vCPUs (AMD EPYC).", "Together these used 22 vCPU-minutes."]}}